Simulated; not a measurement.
{"title": "Cl* + H* → HCl(g), at facing atoms of two dimer rows (Si–Cl and Si–H) on otherwise H-covered Si(001)-2×1", "sort": "recombinative desorption", "process": "epitaxy on Si from the vapour, or its doping, pretreatment or contamination", "equation": "Cl* + H* → HCl(g)", "surface": "H-covered Si(001)-2×1: rows of dimers, eight to a cell. Each dangling bond bears H, except at the reacting site. The site is facing atoms of two dimer rows (Si and Si), of which the first bears Cl and the second H. In the equation, * marks a group on the surface.", "series": [{"series": "recombinative desorption, as the site changes (reaction: Cl* + H* → HCl(g); crystal: Si; face: (001)-2×1; cover of the other sites: H)", "what_changes": "the site", "here": "at facing atoms of two dimer rows (Si–Cl and Si–H)"}, {"series": "recombinative desorption, as the reaction changes (crystal: Si; face: (001)-2×1; cover of the other sites: H; site: facing atoms of two dimer rows)", "what_changes": "the reaction", "here": "Cl* + H* → HCl(g), at facing atoms of two dimer rows (Si–Cl and Si–H)"}, {"series": "recombinative desorption, as the cover of the other sites changes (reaction: Cl* + H* → HCl(g); crystal: Si; face: (001)-2×1; at facing atoms of two dimer rows (Si–Cl and Si–H))", "what_changes": "the cover of the other sites", "here": "H"}, {"series": "recombinative desorption, as the crystal changes (reaction: Cl* + H* → HCl(g); face: (001)-2×1; cover of the other sites: H; site: facing atoms of two dimer rows)", "what_changes": "the crystal", "here": "Si, at facing atoms of two dimer rows (Si–Cl and Si–H)"}, {"series": "recombinative desorption, as the site's atoms change (reaction: Cl* + H* → HCl(g); crystal: Si; face: (001)-2×1; cover of the other sites: H; site: facing atoms of two dimer rows)", "what_changes": "the site's atoms", "here": "at facing atoms of two dimer rows (Si–Cl and Si–H)"}], "method": {"slab": "The slab has 7 atomic layers, and was built at the bulk's r²SCAN+rVV10 lattice constants. Its lowest two layers are held, as is the underside's ending of H. The top's reconstruction and cover were chosen, and weren't tested against others. For this record DFT relaxed all but the 64 held atoms of the slab's 160 (Si₁₁₂H₄₇Cl), in a periodic cell of 15.37 by 15.37 Å at 90° (2.36 nm²) that is 22.5 Å high.", "dft": "Plane-wave PAW DFT in our DFT code, with a cutoff of 510 eV (around which the plane waves fade out), the single k-point (0.25, 0.25), Gaussian smearing of 0.02 eV and a dipole correction. Each gas is one molecule in a box, at the same cutoff. Structures were converged on r²SCAN+rVV10's own forces, to 0.03 eV/Å unless a doubt says otherwise, by our optimiser, in which a learned potential only chooses the next point. Each energy is then a single point with a search for lower electronic states, magnetic ones included. The values in HSE06-D3(BJ), rev-vdW-DF2, RPBE and ωB97M-V are such single points on r²SCAN+rVV10's structures, and not those methods' own minima or saddles. RPBE has no dispersion term, so can put a state that dispersion binds, as it does a large adsorbed molecule, far too high.", "search": "Paths were searched with the potential PET-MAD (PET-MAD-S 1.6, learned from r²SCAN without spin), with D3(BJ) added. From 1 choice of reacting atoms it relaxed 80 poses with the bonds half made, tried to climb from 1 of them to saddles, and drove the bonds from 10 other starts, and found 10 paths, repeats included. One of the lowest paths was then tried in DFT. A lower path, or another reaction altogether, may exist.", "zero_point_terms": "They are harmonic, from the vibrations of 12 atoms at and around the reacting bonds, with all the others held. Each is for r²SCAN+rVV10's own states, and needn't suit a method whose value is between others.", "warnings": "The optimiser's points go through the program's interface for dynamics, which can warn of a trajectory's energy whenever the search jumps to an unrelated structure. A real change of electronic state at a given structure shows against its single point, and is then listed as a doubt."}, "known_errors": ["This sort of step missed our check against measurements. Against 6 measured barriers to the desorption of H₂ from Si, Ge and diamond, and of HCl and HBr from Ge, with zero-point terms added and the lowest of our mechanisms for each, r²SCAN+rVV10 was off by 0.33 eV on average (15% of their mean size), and too high in 4. On the same structures the error was 0.34 eV (15%) in HSE06-D3(BJ), 0.43 eV (19%) in rev-vdW-DF2, 0.49 eV (21%) in RPBE. Of 8 differences over 0.3 eV between those cases, r²SCAN+rVV10 had the right sign in 8, and was off by 0.63 eV (39%) on average. Most of the references rest on desorption peaks with an assumed prefactor, and are uncertain by about 15%. The largest misses, on diamond, are each for one mechanism. ", "In 94 random steps of this kind, a second search with two to four times the tries found a path more than 0.1 eV lower, or one with no barrier, in 6, where barriers averaged 1.0 eV. Six slower ones hadn't ended, and neither search can find a mechanism that wasn't among its routes.", "On our structures, mostly of non-metals, VASP's single points repeated 133 of r²SCAN+rVV10's barriers to 0.008 eV on average (1% of their mean size), and 159 reaction energies to 0.012 eV (1%). A finer k-mesh moved such values by under 0.01 eV on average (under 1%), and by 0.17 eV at most.", "Energies are electronic ones, extrapolated to no smearing, with no zero-point, thermal or entropy terms and no spin–orbit coupling. They hold for this slab and coverage, and the slab's size wasn't varied for this case."], "doubts": ["Some of these results are doubtful; see the notes after them."], "reacting_bonds": {"site_and_mechanism": "the two groups join and leave", "bonds_to_form": ["Cl160–H159"], "bonds_to_break": ["Si10–H159"], "bonds_free_to_break_or_stay": ["Si11–Cl160"]}, "outcome": "No saddle was found, and the barrier is unknown. A rough scan of the bonds' lengths rose 0.36 eV above both the path's start and the products apart.", "values": [{"quantity": "barrier", "definition": "No saddle was found, in r²SCAN+rVV10. The other methods didn't test that.", "eV": null}, {"quantity": "reaction energy", "definition": "The energy of the products apart less that of the surface before the step. It's negative where the step releases energy. The surface after is the lowest of 3 relaxed forms.", "eV": {"r²SCAN+rVV10": 3.19, "HSE06-D3(BJ)": 3.18, "rev-vdW-DF2": 3.15, "RPBE": 2.8, "ωB97M-V": 3.54}, "agreement": "The slab's 4 methods with dispersion agree on the sign, and span 0.39 eV, or 12% of r²SCAN+rVV10's value. RPBE, without dispersion, has the same sign as r²SCAN+rVV10.", "zero_point_term_to_add_eV": {"r²SCAN+rVV10": -0.07}}], "states": {"about": "All of these are r²SCAN+rVV10's, unless a key names another method. An atom's number is its place in the cell, and a bonded neighbour is any atom within about 1.3 times the sum of the covalent radii, which at a saddle can be a mere contact. Energies count from the surface before the step, with any arriving gas far away. Stiff vibrations are the harmonic ones above 1300 cm⁻¹, of the atoms around the reacting bonds alone. Bader's charges are left out where their basins were doubtful, and on a slab with covalent bonds between like atoms, where their signs can mislead. Löwdin's are on another scale, and are too positive by the electrons that their orbitals miss, as their mean shows. Atoms' moments are Hirshfeld's. A slab's gap and edges are those of the whole thin slab at its k-points, surface states and underside included, so they aren't the material's own. Those points omit Γ, so they can overstate even the slab's gap, and serve only to compare states. Where a molecule has no bound empty level, its LUMO is a state of its box. The dipole is the whole cell's, and is positive where its positive end is on top.", "in_order": [{"state": "the surface before the step", "is": "a minimum", "energy_eV": 0.0, "lengths_Å": {"Cl160–H159": 4.01, "Si10–H159": 1.49, "Si11–Cl160": 2.09}, "stiff_vibrations_per_cm": [2157, 2163, 2166], "bonded_neighbours_Å": {"Si10": "H159 1.49, Si26 2.36, Si22 2.36, Si9 2.41", "Si11": "Cl160 2.09, Si23 2.35, Si27 2.35, Si12 2.41", "H159": "Si10 1.49", "Cl160": "Si11 2.09"}, "loewdin_charges_e": {"Si10": 0.15, "Si11": 0.37, "H159": -0.04, "Cl160": -0.25, "mean of all atoms": 0.04}, "gap_eV": {"r²SCAN+rVV10": 1.96, "HSE06-D3(BJ)": 2.42}, "band_edges_from_the_vacuum_eV": {"r²SCAN+rVV10": {"highest_filled": -5.47, "lowest_empty": -3.51}, "HSE06-D3(BJ)": {"highest_filled": -5.73, "lowest_empty": -3.31}}, "dipole_e_Å": 0.07}, {"state": "the path's start", "is": "a minimum", "energy_eV": 0.0, "lengths_Å": {"Cl160–H159": 4.0, "Si10–H159": 1.49, "Si11–Cl160": 2.09}}, {"state": "the path's end", "is": "no minimum, but the point to which the atoms were dragged", "energy_eV": 3.55, "lengths_Å": {"Cl160–H159": 1.29, "Si10–H159": 3.41, "Si11–Cl160": 4.44}}, {"state": "the surface after the step", "is": "a minimum", "stiff_vibrations_per_cm": [2158, 2160], "bonded_neighbours_Å": {"Si10": "Si22 2.34, Si26 2.34, Si9 2.40", "Si11": "Si23 2.34, Si27 2.34, Si12 2.40"}, "loewdin_charges_e": {"Si10": 0.03, "Si11": 0.03, "mean of all atoms": 0.04}, "moments_muB": {"cell": 0.0, "Si11": -0.6, "Si10": 0.6}, "gap_eV": {"r²SCAN+rVV10": 1.24, "HSE06-D3(BJ)": 1.56}, "band_edges_from_the_vacuum_eV": {"r²SCAN+rVV10": {"highest_filled": -5.13, "lowest_empty": -3.89}, "HSE06-D3(BJ)": {"highest_filled": -5.31, "lowest_empty": -3.75}}, "dipole_e_Å": 0.19}, {"state": "the leaving gas", "is": "a molecule of HCl", "lengths_Å": {"Cl160–H159": 1.28}, "stiff_vibrations_per_cm": [2971], "bonded_neighbours_Å": {"H159": "Cl160 1.28", "Cl160": "H159 1.28"}, "loewdin_charges_e": {"H159": 0.28, "Cl160": -0.19, "mean of all atoms": 0.05}, "homo_lumo_gap_eV": {"r²SCAN+rVV10": 7.77, "HSE06-D3(BJ)": 8.29}}]}, "structures": {"about": "Positions in Å of the reacting groups and the atoms that hold them, with the vacuum along +z. The slab is periodic in its plane, so two bonded atoms may be printed a cell apart. The minima and saddles are r²SCAN+rVV10's.", "the path's start": "Si9 0.72 7.69 14.99; Si10 3.13 7.69 14.99; Si11 8.41 7.69 14.95; Si12 10.82 7.69 14.99; Si22 3.73 5.77 13.77; Si23 7.79 5.75 13.76; Si26 3.73 9.61 13.77; Si27 7.79 9.62 13.76; H159 3.66 7.69 16.39; Cl160 7.64 7.69 16.89", "the surface after the step": "Si9 0.71 7.69 14.98; Si10 3.10 7.69 14.93; Si11 8.43 7.69 14.93; Si12 10.82 7.69 14.98; Si22 3.74 5.76 13.77; Si23 7.79 5.76 13.77; Si26 3.74 9.62 13.77; Si27 7.79 9.62 13.77"}, "notes_on_the_results": {"doubts": ["The products apart have unpaired spins, which the path's end lacks, and the stretch on which those unpair wasn't calculated."]}, "run_times": ["relaxations with the learned potential PET-MAD and D3(BJ) (160 atoms): 21 s on 8 vCPUs (Intel Xeon).", "search for the step's paths with the learned potential PET-MAD and D3(BJ) (160 atoms): 561 s on 16 vCPUs (AMD EPYC).", "r²SCAN+rVV10 relaxation in our DFT code, with the learned potential PET-MAD choosing the steps, 7 runs (158 to 160 atoms): 68 to 738 s each on 16 vCPUs (AMD EPYC).", "r²SCAN+rVV10 single point in our DFT code, with a search for lower electronic states, 10 runs (158 to 160 atoms): 111 to 671 s each on 16 vCPUs (AMD EPYC, Intel Xeon).", "r²SCAN+rVV10 search for saddles and their ends in our DFT code, with the learned potential PET-MAD choosing the steps (160 atoms): 1,869 s on 16 vCPUs (Intel Xeon).", "r²SCAN+rVV10 relaxation of a molecule in our DFT code, with the learned potential PET-MAD choosing the steps (2 atoms): 24 s on 8 vCPUs (AMD EPYC).", "r²SCAN+rVV10 single point of a molecule in our DFT code, with a search for lower electronic states (2 atoms): 24 s on 8 vCPUs (AMD EPYC).", "rev-vdW-DF2 single point of a molecule in our DFT code, with a search for lower electronic states (2 atoms): 47 s on 8 vCPUs (Intel Xeon).", "RPBE single point of a molecule in our DFT code, with a search for lower electronic states (2 atoms): 34 s on 8 vCPUs (Intel Xeon).", "HSE06-D3(BJ) single point of a molecule in our DFT code, with a search for lower electronic states (2 atoms): 48 s on 8 vCPUs (Intel Xeon).", "ωB97M-V single point of a molecule in our DFT code, with a search for lower electronic states (2 atoms): 105 s on 8 vCPUs (Intel Xeon).", "rev-vdW-DF2 single point in our DFT code, with a search for lower electronic states, 2 runs (158 to 160 atoms): 102 to 146 s each on 16 vCPUs (AMD EPYC).", "RPBE single point in our DFT code, with a search for lower electronic states, 2 runs (158 to 160 atoms): 74 to 143 s each on 16 vCPUs (Intel Xeon).", "HSE06-D3(BJ) single point in our DFT code, with a search for lower electronic states, 2 runs (158 to 160 atoms): 18 to 24 s each on one H200.", "ωB97M-V single point in our DFT code, with a search for lower electronic states, 2 runs (158 to 160 atoms): 58 to 67 s each on one H200.", "r²SCAN+rVV10 force constants by finite differences in our DFT code, 2 runs (158 to 160 atoms): 1,170 to 3,035 s each on 16 vCPUs (AMD EPYC).", "r²SCAN+rVV10 force constants by finite differences in our DFT code (2 atoms): 93 s on 8 vCPUs (Intel Xeon)."]}